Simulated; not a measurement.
{"formula": "Zr6Ru5Pt", "space_group": "Immm", "property": "electric field gradients and quadrupole couplings", "method": {"name": "r²SCAN", "program": "dft", "known_error": "In our tests on 74 crystals, 83 quadrupole couplings of various elements lay typically 10% from the measured ones, and within 25% four times in five, though small ones can be far off."}, "notes": ["Spin–orbit coupling is left out, which can move the gradients at and beside Pt. In our tests it moved some heavy elements' by next to nothing, and Bi's in Bi₂Se₃ by over half."], "caution": "Some of these results are doubtful; see the notes after them.", "values": {"sites": null}, "structure": {"cell": {"a": 4.621, "b": 6.563, "c": 13.859}, "sites": [["Zr", "4g", 0, 0.2446, 0], ["Zr", "8l", 0, 0.2524, 0.3317], ["Ru", "2b", 0, 0.5, 0.5], ["Ru", "4i", 0, 0, 0.1664], ["Ru", "4j", 0.5, 0, 0.3333], ["Pt", "2c", 0.5, 0.5, 0]], "relaxed_in": "r²SCAN", "starting_structure": "a calculated one from the Alexandria database"}, "ground_state": {"method": "r²SCAN", "program": "dft", "energy_above_hull_meV_per_atom": 70, "magnetic_order": "none"}, "notes_on_the_results": {"notes": ["The gradients are for atoms at rest. Vzz is the tensor's principal value of largest size, in 10²¹ V/m², and η its asymmetry. A site's number counts its element's sites in the structure's order. None is given as a value, since a gradient at Pt didn't settle.", "The gradient at Pt didn't settle, since its Vzz of about +1.43 changes by 1.02 on a coarser mesh of k-points.", "Vzz at other sites: Zr1 +0.63, Zr2 +0.48, Ru1 +4.15, Ru2 −0.44, Ru3 −1.82. Vzz at Ru2 is unsure, since it changes much with the k-points.", "At another element's site that isn't called unsure, a coarser mesh of k-points may change the gradient by up to a quarter, or by 0.04 × 10²¹ V/m² where it is small."]}, "run_times": {"this_property": ["r²SCAN single point with electric field gradients, 2 runs (12 atoms, 800 eV cutoff): 22 s (432 k-points) and 58 s (960 k-points) on 16 vCPUs (Intel Xeon)."]}}